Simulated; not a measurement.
{"property": "XPS core-level shifts at a defect", "host": "bulk 2H-MoS₂", "formula": "MoS2", "space_group": "P6_3/mmc", "defect": "N on a site of S next to Re on a site of Mo", "symbol": "N_S–Re_Mo(0)", "charge": 0, "series": ["Core-level shifts of N in bulk 2H-MoS₂", "Core-level shifts of Re in bulk 2H-MoS₂", "Core-level shifts of the host's atoms around a guest on a site of S next to Re on a site of Mo in bulk 2H-MoS₂"], "method": "Every value is calculated by DFT, and not measured, in the plane-wave PAW program VASP 6.6.1. The cell has 120 sites, on the measured lattice (Physical Review B 65, 0921051, 2002), with one mean-value k-point, a cutoff of 410 eV and the PAW files Mo_sv, N, Re_pv and S_GW. The start is the lowest state of this charge in an earlier search of many sites, shapes and spins, in r²SCAN and HSE06. Its relaxation is in the meta-GGA r²SCAN, as a closed shell. That state's bonds, charges and core levels are used to choose at most three atoms, within 5.5 Å of the defect. On that structure, r²SCAN, the screened hybrid HSE06 and the GGA PBEsol give each one's binding energy as the difference of two total energies (ΔSCF), without and with a whole core hole. Its electron leaves the cell, the valence electrons relax, and the atoms and the other core electrons are held. The hole has no spin, and there is no spin–orbit coupling. Such an energy holds a constant of the PAW file, so only its shift is given, from a reference in the same supercell. Our own code aligns each cell with the perfect one by its far atoms' core levels, and takes out the potential of a charged defect's images, as Kumagai and Oba's point charges (Phys. Rev. B 89, 195205) in the crystal's calculated static permittivity. Bader charges are from critic2, with the smooth valence density summed in the whole density's basins, so they can differ from all-electron ones. The warm-ups start from neutral atoms' density, which in a charged cell draws a harmless warning from VASP's mixer (BRMIX).", "definitions": "A positive shift is to a higher binding energy. It's that between two peaks of one sample, with one Fermi level, in the limit of few defects. A defect that moves the Fermi level also moves all the peaks together, which isn't counted. A charged defect's own potential is counted, with no screening by free carriers or by a nearby defect of the other sign. The initial-state part is from the Kohn–Sham core level in the ground state, and the screening part is the rest, which is negative where the electrons screen the hole better than at the reference. The final state is the one that an SCF with a closed shell reached, and there are no satellites, widths or intensities. Few atoms lie beside a dilute defect, so a shift doesn't show that its peak could be seen. A small v is a vacancy.", "lab_check": "This method missed its lab check, whose mark was a mean miss of 25%. On 36 shifts of a host's atom with one or two known bonds changed, r²SCAN's mean miss was 0.63 eV, or 56% of the measured shifts' mean size (59% in HSE06 and 52% in PBEsol). Of the 34 that were measured at 0.3 eV or more, it gave 33 the right sign and 1 almost no shift, but it gave the smaller shift of Si–H in silicon the wrong sign. All are lines of O, C, Si, Ge or As, so no metal's line was checked, and none was measured at a lone defect in a bulk crystal. They are of the same bond at a surface, at an interface or in a film, where its strain, screening and charge differ. Our shift was too large in 13 of the 14 where our defect was charged (mostly O–H), and too small in 15 of the 22 where it was neutral. On 6 shifts between two forms of a guest, mostly in heavily doped or implanted samples, r²SCAN's mean miss was 2.55 eV (89%), with every sign right. Most of that miss is from two shifts in SiO₂ between forms of opposite charge, which it made about 2.5 times too large.", "known_error": "In our tests in r²SCAN, a cell about twice as large moved 35 shifts at 16 charged defects by a mean 0.02 eV (1.5% of their mean size) and at most 0.08, and 12 shifts at 6 neutral ones by a mean 0.04 eV (6%) and at most 0.15, at a deep defect in silicon. A cutoff of 600 eV with harder PAW files for the light elements moved 20 shifts by a mean 0.01 eV (0.7%). Like atoms' core levels in the perfect cells differ by up to 0.04 eV, and mostly by under 0.01, so a shift of under 0.1 eV means little. Searching 61 defects again, with three times the random moves, found a lower state at 7 of their 183 stable charges (4%).", "notes": ["Re's PAW file holds its 5s shell frozen. It wasn't tested, but in our tests on gas molecules such files made Hf's, Ta's and Pt's 4f shifts 20, 16 and 3% larger than all-electron ΔSCF's in PySCF.", "In our test on one pair of gas molecules, the frozen core of this PAW file for Mo made the Mo 3d shift 7% larger than all-electron ΔSCF's in PySCF."], "lines": [{"line": "N 1s", "atom": "N1", "which": "the defect's own N", "neighbours_in_r²SCAN": "1 Re at 2.02 Å and 2 Mo at 2.03 Å", "Bader_charge_in_r²SCAN_e": -1.08, "against": "the line of N_S(-1) in the same crystal", "shift_eV": {"r²SCAN": 0.68, "PBEsol": 0.66}, "no_value": {"HSE06": "A run crashed, or passed its limit of time or memory."}, "agreement_between_methods": "The two methods agree on the sign. They span 0.02 eV, or 3% of their mean size.", "parts_in_r²SCAN_eV": {"initial_state": 0.68, "screening": 0.0}, "alignment_and_images_included_in_r²SCAN_eV": 0.22, "reference_sites_in_r²SCAN": [{"neighbours": "3 Mo at 2.02 Å", "Bader_charge_e": -1.12}]}, {"line": "Re 4f", "atom": "Re2", "which": "the defect's own Re", "neighbours_in_r²SCAN": "1 N at 2.02 Å and 5 S at 2.39 to 2.40 Å", "Bader_charge_in_r²SCAN_e": 1.13, "against": "the line of Re_Mo(+1) in the same crystal", "shift_eV": {"r²SCAN": -0.35, "PBEsol": -0.34}, "no_value": {"HSE06": "A run crashed, or passed its limit of time or memory."}, "agreement_between_methods": "The two methods agree on the sign. They span 0.01 eV, or 3% of their mean size.", "parts_in_r²SCAN_eV": {"initial_state": -0.37, "screening": 0.02}, "alignment_and_images_included_in_r²SCAN_eV": -0.32, "reference_sites_in_r²SCAN": [{"neighbours": "6 S at 2.38 Å", "Bader_charge_e": 0.96}]}, {"line": "Mo 3d", "atom": "Mo4", "which": "the Mo whose bonds the defect changes most, or one of several such, which is on or near a site of its own, 2.0 Å from the nearest part of the defect", "neighbours_in_r²SCAN": "1 N at 2.03 Å and 5 S at 2.41 to 2.42 Å", "Bader_charge_in_r²SCAN_e": 1.41, "against": "the line of Mo in the perfect crystal", "shift_eV": {"r²SCAN": 0.11, "PBEsol": 0.1}, "no_value": {"HSE06": "A run crashed, or passed its limit of time or memory."}, "agreement_between_methods": "The two methods don't settle the sign, as at least one is within 0.1 eV of zero. They span 0.01 eV, or 10% of their mean size.", "parts_in_r²SCAN_eV": {"initial_state": 0.08, "screening": 0.03}, "alignment_and_images_included_in_r²SCAN_eV": -0.09, "reference_sites_in_r²SCAN": [{"neighbours": "6 S at 2.40 Å", "Bader_charge_e": 1.26}]}], "structure_in_r²SCAN": {"shape": "One N lies 0.53 Å from a 3-fold site of S, with 1 Re at 2.02 Å and 2 Mo at 2.03 Å. One Re lies on a 6-fold site of Mo, with 1 N at 2.02 Å, 5 S at 2.39 to 2.40 Å and 2 Mo at 2.98 to 2.99 Å. Those two atoms are 2.02 Å apart.", "largest_force_eV_per_Å": 0.02, "triplet_above_the_closed_shell_at_this_structure_and_k_point_eV": 1.19, "nearest_and_most_shifted_atoms": {"columns": "atom, x, y and z (Å from the defect's middle), Bader charge (e), and initial-state shift (eV; Mo 3d, N 1s, Re 4f and S 2p) from its own site in the perfect crystal, or for one of the defect's own atoms from its reference", "rows": ["N1 0.740 -0.427 -0.534 -1.08 +0.68", "Re2 -0.740 0.427 0.534 +1.13 -0.37", "Mo3 0.744 -2.160 0.527 +1.41 +0.07", "Mo4 2.245 0.436 0.525 +1.41 +0.08", "S5 -0.825 2.277 2.037 -0.58 +0.28", "S6 -2.388 -0.423 2.037 -0.58 +0.27", "S7 0.742 -0.427 2.201 -0.55 +0.17", "S8 -0.795 2.225 -1.047 -0.57 +0.21", "S9 -2.330 -0.425 -1.046 -0.58 +0.20", "S10 2.298 -3.123 -1.059 -0.64 -0.12", "Mo11 0.762 3.206 0.489 +1.28 +0.10", "S12 2.321 2.257 -1.065 -0.63 -0.08", "Mo13 -2.398 -2.262 0.490 +1.28 +0.09", "S14 -0.796 -3.138 -1.062 -0.63 -0.09", "S15 3.862 -0.425 -1.059 -0.64 -0.12", "Mo16 -2.406 3.201 0.482 +1.27 +0.09"]}, "references": {"N_S(-1)": "One N lies 0.54 Å from a 3-fold site of S, with 3 Mo at 2.02 Å.", "Re_Mo(+1)": "One Re lies on a 6-fold site of Mo, with 6 S at 2.38 Å."}, "primitive_cell_Å": ["3.1690 0.0000 0.0000", "-1.5845 2.7444 0.0000", "0.0000 0.0000 12.3240"], "supercell_matrix": [[4, 0, 0], [0, -1, -1], [3, 5, 0]], "nearest_image_Å": 12.7}, "run_times": ["r²SCAN relaxation in VASP, with core levels and a triplet's single point, 3 runs (120 atoms): 518 to 785 s each on 16 vCPUs (Intel Xeon).", "r²SCAN relaxation of the perfect cell in VASP, with core levels (120 atoms): 295 s on 16 vCPUs (AMD EPYC).", "r²SCAN single point in VASP, and its Bader charges in critic2, 4 runs (120 atoms): 275 to 639 s each on 16 vCPUs (AMD EPYC, Intel Xeon).", "r²SCAN single points without a core hole and with each, in VASP, from a semilocal warm-up, 5 runs (120 atoms): 392 to 2,015 s each on 16 vCPUs (AMD EPYC, Intel Xeon).", "HSE06 single point in VASP, with no result as it passed its time limit: 25,204 s on 16 vCPUs (Intel Xeon).", "HSE06 single point with a core hole, in VASP, from a semilocal warm-up, 7 runs (120 atoms): 1,274 to 21,734 s each on 16 vCPUs (AMD EPYC, Intel Xeon).", "HSE06 single point without a core hole, in VASP, from a semilocal warm-up, 2 runs (120 atoms): 1,136 to 1,310 s each on 16 vCPUs (AMD EPYC).", "PBEsol single points without a core hole and with each, in VASP, from a semilocal warm-up, 5 runs (120 atoms): 191 to 818 s each on 16 vCPUs (AMD EPYC).", "PBEsol single point without a core hole, in VASP, from a semilocal warm-up (120 atoms): 118 s on 16 vCPUs (AMD EPYC)."]}